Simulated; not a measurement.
{"material": "amorphous Si₇₃Y₂₇ oxynitride with 48% N", "nominal_atomic_percent": {"N": 28.83, "O": 31.23, "Si": 29.15, "Y": 10.78}, "how_its_cells_were_made": "The learned potential PET-MAD-S 1.6 cooled 6 melts of about 99 atoms (starting temperature 3800 to 4300 K) at 84 to 95 K/ps, with its pressure corrected to DFT's, to 45% of their starting temperature, and then to 300 K in a few ps. VASP, in r²SCAN+rVV10 without spin, then relaxed each glass's atoms and volume at 0 K. Springs kept the hot anions from pairing. So fast a quench leaves more disorder than a real glass has, and the composition may really crystallise or unmix.", "cell": "Number 4 of 6. One cell's values scatter about the glass's.", "atoms_in_the_cell": {"N": 29, "O": 31, "Si": 29, "Y": 11}, "structure": {"method": "A learned potential's quench, last relaxed in r²SCAN+rVV10 by our DFT code.", "cubic_cell_side_angstrom": 10.717, "positions_angstrom": {"N": [[6.85, 4.7, 2.18], [8.26, 5.21, 7.89], [10.09, 8.38, 9.41], [1.17, 8.94, 7.28], [1.13, 1.32, 8.09], [3.84, 8.97, 1.36], [4.27, 10.42, 3.61], [4.33, 6.15, 1.4], [3.63, 1.27, 1.8], [9.49, 10.29, 7.24], [10.19, 5.9, 3.01], [0.36, 8.44, 4.06], [0.24, 3.16, 3.56], [5.46, 4.63, 7.85], [2.88, 5.45, 8.52], [4.84, 3.56, 0.92], [5.98, 0.95, 10.46], [6.68, 5.34, 5.46], [3.8, 6.17, 5.94], [10.0, 2.1, 6.28], [9.88, 0.37, 3.6], [1.71, 5.13, 4.66], [3.66, 7.2, 3.7], [3.19, 2.2, 9.96], [1.48, 10.37, 2.37], [6.19, 7.8, 2.57], [9.63, 4.81, 5.47], [5.91, 0.5, 5.74], [6.55, 7.23, 7.83]], "O": [[3.48, 2.2, 4.45], [7.63, 10.01, 1.29], [1.99, 8.38, 10.18], [7.65, 3.49, 10.6], [3.63, 10.35, 9.75], [4.4, 4.58, 3.61], [3.02, 8.72, 5.72], [9.71, 7.4, 6.84], [4.52, 7.89, 9.61], [6.64, 5.9, 10.42], [3.28, 0.33, 6.77], [0.38, 5.5, 7.59], [2.15, 3.74, 1.27], [0.9, 3.71, 9.44], [8.43, 2.56, 4.27], [6.9, 9.08, 9.66], [5.15, 9.6, 7.76], [7.51, 2.73, 6.55], [5.79, 2.08, 3.42], [0.61, 1.69, 0.08], [7.11, 10.01, 3.81], [3.45, 3.6, 6.49], [5.56, 8.53, 5.26], [9.2, 2.18, 1.77], [5.07, 1.46, 8.16], [8.73, 8.12, 2.83], [1.35, 0.06, 5.2], [8.62, 0.51, 10.07], [0.06, 8.02, 1.25], [0.78, 6.09, 10.21], [9.05, 5.57, 0.46]], "Si": [[10.4, 0.97, 7.42], [0.15, 4.78, 4.08], [7.23, 10.51, 10.43], [4.88, 0.29, 7.03], [4.44, 1.04, 9.71], [2.15, 9.94, 6.4], [1.51, 2.12, 9.51], [4.31, 1.41, 3.35], [5.76, 8.41, 8.61], [4.19, 7.69, 5.24], [5.6, 10.02, 4.56], [3.29, 5.61, 4.3], [10.3, 8.85, 7.78], [8.87, 3.24, 5.76], [9.74, 2.04, 3.33], [3.85, 4.98, 7.24], [3.34, 2.73, 0.9], [6.7, 5.69, 7.12], [4.54, 7.59, 2.22], [1.3, 5.2, 8.91], [7.57, 4.95, 0.63], [9.57, 5.7, 6.97], [10.34, 7.57, 2.8], [0.54, 7.72, 10.43], [0.61, 10.13, 3.79], [7.35, 8.95, 2.53], [5.09, 4.8, 2.06], [3.48, 8.89, 10.43], [3.15, 10.32, 2.22]], "Y": [[8.24, 6.99, 9.43], [0.06, 3.94, 1.04], [6.8, 2.25, 1.51], [8.3, 0.43, 5.45], [4.52, 5.5, 10.06], [1.23, 7.23, 5.78], [5.5, 3.32, 5.34], [6.88, 3.0, 8.66], [10.19, 0.16, 0.99], [7.71, 6.11, 3.71], [1.73, 2.56, 5.56]]}}, "density": {"method": "The volume that VASP's r²SCAN+rVV10 gave after the learned potential's quench.", "known_error": "It was 4% from the measured density (root mean square) in 45 oxide glasses and dense films.", "g_per_cm3": 3.63}, "thermal_conductivity": {"method": "Calculated by the harmonic theory of Allen and Feldman, in r²SCAN+rVV10 without spin, by our plane-wave PAW DFT code. That relaxed the cell's atoms again at its volume, to 0.003 eV/Å, and found its force constants by perturbation theory, at 500 eV and Γ. They were interpolated to 4×4×4 wavevectors, with the long-ranged forces of the Born charges. A mode's diffusivity sums its couplings to the others by the heat flux, and we gave that sum's delta function a Gaussian's standard deviation of 1.5 meV, which is four spacings of the lower half of the modes. The modes have Bose–Einstein statistics, and the structure is frozen at every temperature. Anharmonicity, the long free paths of sound waves, any electrons' heat and a film's interfaces are left out.", "known_error": "It usually reads low, and it failed its check on films. For about 55 bulk oxide glasses at room temperature, it gave a median 0.8 of the measured value, and 0.65 to 1.1 for eight in ten. About a quarter of those were measured as diffusivities, which we multiplied by our own heat capacities. For 19 oxide and nitride films the median was 0.8 too, but that range was 0.5 to 1.6, and it predicted the changes between one laboratory's films no better than assuming none. In–Zn and In–Ga–Zn oxides read 0.45 to 0.75, and no oxide of Hf or Zr could be checked. Other temperatures are nearly unchecked, and the cold values can be much lower still, as Si₃N₄'s was at 100 K.", "at_300_k_w_per_m_k": 0.944, "along_x_y_and_z_at_300_k_w_per_m_k": [0.95, 0.909, 0.973], "by_temperature_w_per_m_k": {"100 K": 0.416, "150 K": 0.614, "200 K": 0.758, "250 K": 0.865, "300 K": 0.944, "400 K": 1.05, "500 K": 1.12, "600 K": 1.16}}, "dielectric_response": {"method": "Perturbation theory in r²SCAN+rVV10 by our DFT code, on a shifted 2×2×2 mesh, with the ions' part from the harmonic modes at Γ. One soft mode can dominate that part in a cell.", "known_error": "These weren't themselves checked against measurements. In 356 oxide cells both constants were a median 2% above those of a method in VASP, whose static constant erred by about 25% against measured oxides. That one was 1.6 to 1.8 times too high for five of nine films with much La or Zr, and only 0.4 to 0.6 of the four highest measured constants, those of Nb₂O₅, SrTa₂O₆, LaLuO₃ and a bismuth borate.", "electronic_dielectric_constant": 3.71, "static_dielectric_constant": 10.8, "mean_born_charges_e": {"N": -2.43, "O": -2.09, "Si": 3.26, "Y": 3.69}}, "run_times": ["r²SCAN+rVV10 relaxation, perturbation theory with a field and Allen–Feldman sums in our DFT code (100 atoms): 382 s on 16 vCPUs (AMD EPYC)."]}